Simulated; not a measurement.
{"formula": "LaFe3Al2", "space_group": "P6/mmm", "property": "magnetocrystalline anisotropy and orbital moments", "method": {"name": "r²SCAN with spin–orbit coupling, in the projected form, by second variation, summed by tetrahedra, without the spins' canting", "program": "dft", "known_error": "On 20 ferromagnetic metals in our tests, given their measured structures and orders, it had the measured easy direction for 16 and the anisotropy constant within a factor of two for 10, but another order can reverse its sign. r²SCAN has no unique form for spins that can tilt. On 60 random magnets with small cells, in the DFT code but with smearing, older PAW data and coarser k-meshes, the spin–orbit part in its multicollinear form, which we trust less, differed from the projected form's by a median of 21%, and had the other sign for 6."}, "notes": ["The anisotropy is for 0 K, and includes the dipolar energy. We haven't tested the orbital moments against measurements.", "The remaining notes are on the crystal's structure and ground state.", "r²SCAN puts the magnetic metals Cr, Fe and Co too low in energy beside many of their compounds, so one that has been made can seem unstable, most of all where that element is among its competing phases.", "r²SCAN can give a metal moments that are too large, or that the real one lacks, and can choose the wrong order."], "structure": {"cell": {"a": 5.287, "c": 4.162}, "sites": [["La", "1a", 0, 0, 0], ["Fe", "3g", 0.5, 0, 0.5], ["Al", "2c", "1/3", "2/3", 0]], "relaxed_in": "r²SCAN", "starting_structure": "a calculated one from the Alexandria database"}, "values": {"anisotropy_constant_MJ_per_m3": 0.24, "anisotropy_energy_meV_per_magnetic_atom": 0.049, "easy_axis": "c", "direction_is_clear_of_the_k_point_error": true, "orbital_moments_μB": {"spins along c": {"Fe": 0.05}, "spins along a": {"Fe": 0.059}}}, "ground_state": {"method": "r²SCAN", "program": "dft", "energy_above_hull_meV_per_atom": 142, "magnetic_order": "antiferromagnetic"}, "notes_on_the_results": {"notes": ["In the calculated order, spins are parallel out to 2.64 Å, and opposed in all of the Fe–Fe pairs at 4.16 Å and in none at 4.58 Å. The real crystal's pattern can be another.", "Spin–orbit coupling is added to the collinear state by second variation. In r²SCAN the spin moments within atomic spheres are Fe ±2.65 μB.", "The easy axis is c. Spins at right angles to it, along a, cost 0.049 meV per magnetic atom more, so K = 0.236 MJ/m³, to within about 0.036 from the k-points and how they are summed.", "In meV per magnetic atom, the energy along a less that along c is made of +0.135 from spin–orbit coupling in second variation with smearing, +0.015 from removing the smearing and −0.100 from the dipolar fields between the atoms (without a sample's shape). Half the change in each element's spin–orbit energy is La +0.137, Fe −0.013, Al +0.000. That splits what two elements cause together equally between them, and would add up to the first part if second order were exact.", "Orbital moments are means over a site's atoms, projected on orthogonalised (Löwdin) atomic orbitals, in second variation, and positive where parallel to the atom's spin.", "The dipolar part is summed over the spin density of the run without spin–orbit coupling. It leaves out each atom's field on itself, taking an atom to be all the points that lie nearest to it. With touching spheres as the atoms, it would be −0.098 meV per magnetic atom, in place of −0.100.", "In its projected form, r²SCAN sees the spin density only along the direction that is being tested, so a tilt of the spins away from that direction has no exchange field. Symmetry lets the spins cant when they lie along some of these directions. The projected form leaves out the energy of that canting, which can exceed the whole anisotropy, and reverse its sign.", "The finest k-mesh has 1,960 points. The directions' energies are summed on it by tetrahedra, which have no smearing but converge more slowly with the k-mesh. The density, the spin and orbital moments and the elements' shares have a Gaussian smearing of 0.1 eV. The PAW data and the cutoff, of 561 eV, are the defaults of the DFT code."]}, "run_times": {"this_property": ["r²SCAN single point (12 atoms, 245 k-points, spin-polarised): 31 s on 4 vCPUs (Intel Xeon).", "NumPy and SciPy, dipolar sum over the spin density: 9 s on 4 vCPUs (Intel Xeon).", "r²SCAN single point with force-theorem magnetic anisotropy, continued from the converged state (12 atoms, 245 k-points, 1,960-point k-mesh for the non-self-consistent bands, spin-polarised): 5.9 min on 4 vCPUs (Intel Xeon).", "Together these used 26 vCPU-minutes."]}}